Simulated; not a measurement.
{"formula": "BaCa2SbAs", "space_group": "P4mm", "property": "dielectric response", "method": {"name": "r²SCAN perturbation theory for the field, and r²SCAN+rVV10 finite displacements for the vibrations, at 0 K", "program": "dft", "known_error": "In our tests against measurements, in r²SCAN, electronic permittivities of main-group and closed-shell compounds were typically 4% too high (65 crystals), and static ones under 20 were 4% off (85, mostly measured at room temperature)."}, "notes": ["The indices and the reflectance, at normal incidence, hold well below the gap and above the vibrations, and the polarisability is by Clausius and Mossotti's relation. A single permittivity is a mean over directions, and the single index and the reflectance follow from the mean electronic permittivity. The principal indices are listed lowest first, and the birefringence is their spread.", "Tensors have x along a and y in the plane of a and b, and a Born tensor is that of the atom at its site's listed position, with a row for each direction of the field.", "The listed frequencies are harmonic, at Γ and transverse, with each degenerate set given once. Stability away from Γ wasn't calculated.", "The static permittivity is for a cell that keeps its shape, so it leaves out any part from a piezoelectric strain.", "The values leave out spin–orbit coupling.", "The remaining notes are on the crystal's structure and ground state.", "The gap in r²SCAN+rVV10 is typically 20 to 30% too narrow, by our tests."], "values": {"static_permittivity": 12.6, "electronic_permittivity": 6.21, "ionic_permittivity": 6.38, "refractive_index": 2.49, "principal_refractive_indices": [2.431, 2.522, 2.522], "birefringence": 0.091, "reflectance_below_the_gap": 0.183, "electronic_polarisability_Å3_per_formula_unit": 29.8, "static_permittivity_tensor": [[14.1, 0, 0], [0, 14.1, 0], [0, 0, 9.65]], "electronic_permittivity_tensor": [[6.36, 0, 0], [0, 6.36, 0], [0, 0, 5.91]], "born_charges_e": [{"site": "Ba", "mean": 2.45, "tensor": [[2.2, 0, 0], [0, 2.2, 0], [0, 0, 2.95]]}, {"site": "Ca", "mean": 1.65, "tensor": [[2.08, 0, 0], [0, 1.79, 0], [0, 0, 1.08]]}, {"site": "Sb", "mean": -2.78, "tensor": [[-3.22, 0, 0], [0, -3.22, 0], [0, 0, -1.88]]}, {"site": "As", "mean": -2.98, "tensor": [[-2.85, 0, 0], [0, -2.85, 0], [0, 0, -3.24]]}], "infrared_active_frequencies_cm-1": [51, 92, 95, 141, 158, 182, 273], "permittivity_that_each_adds": [3.25, 0.45, 0.23, 0.44, 1.31, 0.35, 0.36], "other_optical_frequencies_cm-1": [126], "highest_polar_longitudinal_frequency_cm-1": 286}, "structure": {"cell": {"a": 5.238, "c": 7.179}, "sites": [["Ba", "1a", 0, 0, 0], ["Ca", "2c", 0.5, 0, 0.4251], ["Sb", "1b", 0.5, 0.5, 0.1576], ["As", "1a", 0, 0, 0.5666]], "relaxed_in": "r²SCAN+rVV10", "starting_structure": "a calculated one from the Alexandria database"}, "ground_state": {"method": "r²SCAN+rVV10", "program": "dft", "energy_above_hull_meV_per_atom": 120, "magnetic_order": "none"}, "notes_on_the_results": {"notes": ["Of the 6.38 that the ions add to the mean permittivity, 3.25 comes from the vibration at 51 cm⁻¹ (kinetic energy 66% Ba, 16% Sb and 10% Ca) and 1.31 from that at 158 cm⁻¹ (81% Ca and 11% As). The polar vibrations' mean frequency, weighted by what each adds and taken over inverse squares, is 67 cm⁻¹.", "The lowest optical vibration's kinetic energy is 66% Ba, 16% Sb and 10% Ca, and the highest one's 77% Ca and 23% As."]}, "run_times": {"this_property": ["r²SCAN+rVV10 finite-difference Γ-point phonons with their ground state (5 atoms, 72 k-points): 39 s on 16 vCPUs (Intel Xeon).", "r²SCAN DFPT permittivity and Born charges with their ground state (5 atoms, 72 k-points, 250-point k-mesh for the density and further k-points of its own for the field's response): 58 s on 4 vCPUs (Intel Xeon).", "Together these used 14 vCPU-minutes."]}}